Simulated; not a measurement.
{"formula": "HfO2", "space_group": "P4_2/mnm", "property": "point defect", "of": {"defect": "Hf vacancy"}, "method": {"name": "HSE06 supercell at one k-point, with the atoms held where r²SCAN left them after a search in PBEsol, and corrected for its size", "program": "VASP 6.6.1, with our DFT code for the band gap and the permittivities, and pydefect 0.10.1 for the correction", "known_error": "This sort of defect wasn't checked systematically, but donors' levels deeper than 0.1 eV were 0.3 eV from measured ones on average, and anion vacancies' 0.5 eV; it binds localised holes less deeply than our study in r²SCAN, by up to 2 eV in the widest gaps."}, "notes": ["Charges from +2 to −4 were calculated, in a supercell of 72 atoms whose images lie 9.7 Å apart. There, at one mean-value k-point, away from Γ, VASP relaxed 55 defect structures with PBEsol, and then, with r²SCAN, the best at each charge that the defect held. A relaxation stops, often at its first step in the second functional, once it is predicted to gain under 4 meV more in the first or 8 meV in the second, and that gain is counted. One that runs out of steps may have up to 50 meV left. The size correction (after Kumagai and Oba) uses a static permittivity of 25 to 29 by axis.", "VASP then ran HSE06 on six of the defect's structures and on the perfect cell, with the atoms held. Those are the states that were stable in r²SCAN or might become so, and the hybrid hasn't tested any other charge. The valence-band top is the perfect cell's highest level, moved by r²SCAN's step from its k-point to the true top, and the gap of 5.6 eV is HSE06's by our DFT code. These values leave out spin–orbit coupling, which hardly changes the ground state's gap.", "At a charge of −2 or above, the vacancy's holes can bond the anions around it in many ways. So further starting structures brought those anions together, or moved one towards the empty site. The most promising new structures, if any, were also relaxed in r²SCAN, and count where it finds them clearly lower. A still lower one isn't ruled out.", "Only the nearest neighbours are listed, so longer bonds may be left out.", "The remaining notes are on the crystal's structure and ground state.", "The gap in r²SCAN is typically 20 to 30% too narrow, by our tests."], "caution": "Some of these results are doubtful; see the notes after them.", "values": {"host_band_gap_eV": 5.63, "stable_charges": [1, -4], "further_charges_may_be_stable": true, "transition_levels": [{"charges": "+1/-4", "above_valence_band_eV": 1.36, "below_conduction_band_eV": 4.27}]}, "structure": {"cell": {"a": 4.838, "c": 3.22}, "sites": [["Hf", "2a", 0, 0, 0], ["O", "4f", 0.3051, 0.3051, 0]], "relaxed_in": "r²SCAN", "starting_structure": "a calculated one from the Materials Project"}, "ground_state": {"method": "r²SCAN", "program": "our DFT code", "energy_above_hull_meV_per_atom": 41, "magnetic_order": "none"}, "notes_on_the_results": {"notes": ["As the Fermi level rises through the gap, the defect's charge goes from +1 to −4. (+1/−4) lies 1.36 eV above the valence-band top and 4.27 eV below the conduction-band bottom. It takes more than one electron at once (negative U), and there the charge 0 lies 0.24 eV higher, −1 lies 0.00 eV higher, −2 lies 0.50 eV higher and −3 lies 0.30 eV higher.", "Counting from the valence-band top, the study from r²SCAN's energies, in the same gap, has (+1/−3) at 1.23 eV; (−3/−4) at 1.25 eV. That study's energy at a charge of −3 isn't plain r²SCAN's, whose self-interaction tends to spread a carrier. The trapped hole's energy is taken from its orbital, as calculated in the same structure without that carrier.", "At a charge of −4, its 6 nearest O (at first 2.09 Å away) move about 0.2 Å outwards. At a charge of +1, with one unpaired electron and 80% of the atoms' spin on two O, one O atom nearby moves 2.0 Å, into the empty site, and then has 2 O at 1.34 to 1.37 Å.", "At a charge of −1, HSE06 leaves a force of 1.4 eV/Å, net of any in the perfect cell, on an atom of a localised state that misses being stable by 0.00 eV, so that state might gain up to some tenths of an eV by relaxing. With self-interaction taken out, the study in r²SCAN traps a hole 1.25 eV from the valence-band top, at a charge of −3. Methods can differ by half an eV or more on such a carrier, even on one structure.", "HSE06 often makes so wide a gap too narrow, by a few tenths of an eV or, in the widest, by over 2 eV, so levels may lie further from one edge or both than is given, and one just inside the true gap may be missed.", "The remaining notes are on the crystal's structure and ground state.", "The crystal lies 41 meV per atom above another structure of this formula, a measured one (COD 1528988) in space group P2_1/c."]}, "run_times": {"this_property": ["Our DFT code, r²SCAN single point (6 atoms, 175 k-points): 6 s on 4 vCPUs (Intel Xeon).", "Our DFT code, HSE06 single point with band energies (6 atoms, 64 k-points, bands at 1 k-point): 12 s on 16 vCPUs (Intel Xeon).", "Our DFT code, r²SCAN single point with band energies (6 atoms, 250 k-points, bands at 4 k-points): 4 s on 4 vCPUs (Intel Xeon).", "Our DFT code, r²SCAN DFPT Γ-point phonons, permittivity and Born charges with their ground state (6 atoms, 175 k-points, further k-points of its own for the field's response): 26 s on 4 vCPUs (Intel Xeon).", "pydefect, finite-size charge corrections, 58 runs: 2 to 3 s each on 4 vCPUs, summing to 2.1 min.", "Its runs, timed or not, include those on the perfect crystal, and the semilocal search for the defect's structures."]}}